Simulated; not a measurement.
{"formula": "Ca2PtP2", "space_group": "C2/m", "property": "Bader charges", "method": {"name": "r²SCAN, with Bader's analysis of the density", "program": "our DFT code", "known_error": "In our tests on over 100 crystals, our DFT code's and VASP's mean charges of an element differed by 0.01 e in the median, and by about 0.3 e at most, in perchlorates, where our DFT code's match a calculation with all the electrons."}, "notes": ["Sites are numbered by element in the order of the structure's list, and are given only where an element's atoms differ by 0.05 e or more.", "A Bader charge is not an oxidation state: in a salt it's usually smaller, and in an alloy it also counts how the atoms share the space.", "Our own script averages the atoms' charges, and gives any maximum of the density on a bond between two like atoms of a non-metal or metalloid to those atoms.", "Electrons between the atoms, as in an electride, count as an atom's unless the density has a maximum there.", "The values leave out spin–orbit coupling."], "values": {"mean_charges_e": {"Ca": 1.44, "Pt": -0.96, "P": -0.96}, "charges_of_unlike_sites_e": {"P1": -0.44, "P2": -1.47}, "mean_basin_volumes_Å3": {"Ca": 13.7, "Pt": 25.8, "P": 26.1}}, "structure": {"cell": {"a": 10.911, "b": 3.994, "c": 10.345, "beta": 110.56}, "sites": [["Ca", "4i", 0.0888, 0, 0.4041], ["Ca", "4i", 0.2999, 0, 0.8511], ["Pt", "4i", 0.4275, 0, 0.1777], ["P", "4i", 0.0393, 0, 0.9152], ["P", "4i", 0.3399, 0, 0.3588]], "relaxed_in": "r²SCAN", "starting_structure": "a calculated one from the Alexandria database"}, "ground_state": {"method": "r²SCAN", "program": "our DFT code", "energy_above_hull_meV_per_atom": 57, "magnetic_order": "none"}, "run_times": {"this_property": ["Our DFT code, r²SCAN single point with Bader charges (10 atoms, 432 k-points): 13 s on 16 vCPUs (AMD EPYC)."]}}